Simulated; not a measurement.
{"subject": "A step of wet etching: the Si–Si bond of Si(SiH₃)(CH₃)(OH)–SiH₃, attacked in water by HO₂⁻, as an oxidant, with 3 further water molecules", "context": "The cluster is a free molecule that stands for one site of silicon with carbon, with no lattice to hold it. The etchant is met in the SC-1 clean. Clusters and etchants are crossed systematically, so this needn't be a workable etch, and one step's rate isn't a film's etch rate.", "cluster_smiles": "C[Si:1](O)([SiH3])[SiH3:2]", "etchant_smiles": "[O-:3][OH:4]", "numbered_atoms": "1 is the centre, 2 leaves it, and 3 or an atom like it attacks, and parts from 4. Protons on N, O, S and halogens are free to move, so the names are of the starting forms.", "total_charge": -1, "method": {"search": "A learned potential (OrbMol-v2), with a correction for the solvent that we fitted to DFT, searched at random for the complexes, intermediates and saddles, with protons passing directly or by way of the other molecules. It kept only paths on which the named etchant breaks the named bond, though a water may bind the centre too, and which leave the cluster's other bonds whole. So an attack by another of the molecules, on another bond or on a capping group may be faster. Most of that search ran on a quicker network that we taught to copy the potential, which then refined the lowest. All structures are closed shells, so no path by way of radicals, or of the solid's own electrons and holes, was searched.", "structures_and_vibrations": "B3LYP-D4 in PySCF, in a C-PCM continuum of water with SMD's radii (but at least 2 Å for metals), then converged the lowest candidates, followed each saddle downhill to both its ends by relaxations in short steps, and gave the vibrations, by differences of its forces. Its basis is def2-SVP on H to F, and def2-TZVP on heavier atoms without the main groups' f functions, with diffuse functions on N, chalcogens and halogens. Every structure, vibration and energy here is from DFT or beyond. ", "energies": "Final energies are single points by PySCF, in the def2-TZVPD basis with density fitting, in SMD's continuum of water at 25 °C, with SMD18's radii for Br and I and at least 2 Å for each metal. Elements past Kr have def2's scalar-relativistic core potentials, and there is no other relativity, no spin–orbit coupling and no counterpoise correction. The second continuum is C-PCM, with 1.2 times the van der Waals radii (1.32 Å for H, and at least 2.4 Å for metals) and no surface tensions. The values in a vacuum are on the same structures. There most ions with two or more negative charges don't bind their last electrons, which only the basis holds in. CCSD(T) is a composite estimate of its basis limit in a vacuum, with ωB97M-V's solvation energy added: Hartree–Fock in quadruple zeta, MP2's correlation extrapolated from triple and quadruple zeta (both by PySCF), and Psi4's DLPNO-CCSD(T) less its local MP2 in triple zeta, with its normal cut-offs, but for a tight one on pairs and looser ones on triples. The bases are jun-cc-pV(n+d)Z for H, B to F and Al to Cl, cc-pwCVnZ for the d block, and aug-cc-pwCVnZ less its highest diffuse shell for the heavier p block, with core potentials from Cu on. The d block's outer cores and the heavier p block's d shells are correlated, and other cores are frozen. On 14 small reactions of ours, the local approximation was 0.014 eV (0.6% of their mean size) from canonical CCSD(T) on average, and at most 0.04 eV (3%), and bound every complex a little too weakly.", "charges_and_bond_orders": "Charges, Wiberg's bond orders (both in intrinsic atomic orbitals) and frontier levels are ωB97M-V's in SMD. Atoms are numbered by their lines in that point's own structure, and angles are in degrees.", "free_energies": "A free energy adds to each method's energy the zero-point and thermal terms of a rigid rotor and harmonic oscillator, with Grimme's free-rotor entropy for soft modes, at 1 mol/L. Each state is the lowest arrangement that was found for it, with no symmetry number or entropy of conformers, so values are for one bond. Changes of conformer and of hydrogen bonds, the moves of protons away from an intermediate's centre or within the reactants' and products' complexes, and a metal's uptake of water are all taken to be fast.", "barriers_and_rates": "The barrier is the largest rise in free energy along the path, from the separate reactants, their complex, or any intermediate that is reached before that rise's top. B3LYP-D4, with estimated thermal terms, judges which minima off the path are so reached. But where such a minimum seemed deep enough to raise the barrier, and its way in lay within about 30 kJ/mol of that top, ωB97M-V at 25 °C settles it for all methods. Every method's barrier is along the path that is lowest by ωB97M-V, which needn't be its own lowest. Rates are Eyring's, with no tunnelling or recrossing. The continuum is that of pure water at 25 °C at every temperature, which is a rough stand-in for a hot or concentrated bath, and its own entropy is counted in the energy. Bringing molecules together costs a gas's entropy here, so a barrier from the separate reactants probably grows too fast with temperature, by roughly 15 kJ/mol in 100 K, and these rates give no reliable activation energy."}, "known_errors": "These calculations missed their check against measurements, in every method. On 31 measured rates of molecules in water, ωB97M-V's barriers are 13 kJ/mol (17%) off on average, which is over a hundredfold in rate. It orders 49 of 53 clearly different pairs of molecules' rates rightly, but its differences are about as far off as the measured ones are large. Against 19 etch rates of Si, Ge and their compounds, each taken as one site's barrier, it's 27 kJ/mol (30%) off, and orders only 16 of 21 clear pairs rightly, so it doesn't predict selectivities. Its 22 activation energies are 30 kJ/mol (51%) too low on average. No molecule tested an oxidation, fluoride's attack on Si, or any bond of Si or Ge but Si–O, and nothing tested HfO₂, ZrO₂, a low-k film or any III–V compound but AlN. For Si–Si and Si–H bonds, ωB97M-V's barriers are 4 kJ/mol (5%) off on average against five etch rates of silicon, in baths with no oxidant. In our oxidations by peroxides, ωB97M-V is on average 14 kJ/mol (about 12% of the barrier) above CCSD(T) at 100 highest saddles whose O–O is over 1.7 Å, by up to 49, but on average level with it at 292 shorter ones. So a barrier with a long O–O is probably too high, and its choice between two mechanisms with unlike O–O lengths is unreliable. The products' complex is the lowest oxidised form that was found, which may lie further steps beyond the last saddle. In our own tests, three new searches in place of the one, with an earlier and less thorough way of following them up, moved 102 barriers by 4 kJ/mol (6%) on average, 13 of them by over 10, and by at most 26. Converging and vibrating the structures again in a triple-zeta basis on every atom moved 21 smaller cases' barriers by 1.2 kJ/mol (1.4%) on average, and by at most 4. The forces leave out the grid's response. Adding it, on a finer grid, moved 34 structures' free energies by 0.3 kJ/mol on average (0.4% of a typical barrier), and by at most 3.", "separate_reactants": {"about": "The zero of every level is the cluster alone at 1 mol/L, and the etchant together with its waters at 1 mol/L, each in the continuum. The etchant's waters are arranged as in a further search, for forms with fewer hydrogen bonds, whose softer vibrations lower the free energy. ", "cluster": {"centre": "Si2", "centre's_charge": 0.92, "centre's_neighbours": [{"atoms": "Si2–Si5", "group": "SiH₃, which leaves", "length_ang": 2.357, "bond_order": 0.94, "charge": 0.33}, {"atoms": "Si2–C1", "group": "CH₃", "length_ang": 1.865, "bond_order": 0.89, "charge": -0.88, "angle_from_the_leaving_atom": 111}, {"atoms": "Si2–O3", "group": "OH", "length_ang": 1.68, "bond_order": 0.73, "charge": -0.91, "hydrogen_bonds_accepted": 0, "angle_from_the_leaving_atom": 110}, {"atoms": "Si2–Si4", "group": "SiH₃", "length_ang": 2.357, "bond_order": 0.94, "charge": 0.33, "angle_from_the_leaving_atom": 109}], "highest_filled_eV": -9.05, "lowest_empty_eV": 0.894}, "etchant_with_its_waters": {"molecules": "HO₂⁻ + 3 H₂O", "highest_filled_eV": -8.871, "imaginary_modes_counted_as_real_per_cm": ["54i"]}}, "mechanism": "oxidation in several steps", "lowest_path_found": [{"point": "the reactants' complex", "molecules": "Si₃CH₉O⁻ + H₂O₂ + 3 H₂O", "free_energy_at_25_C_kJ_per_mol": {"ωB97M-V": 4.5, "PBE0-D3(BJ)": 0.1, "r²SCAN-D4": -2.1, "LC-ωPBE-D3(BJ)": 6.4, "CCSD(T)": 4.1, "ωB97M-V in C-PCM": -0.9}, "energy_without_thermal_terms_by_ωB97M-V_kJ_per_mol": -64.7, "centre": "Si2", "centre's_charge": 0.94, "centre's_neighbours": [{"atoms": "Si2–Si5", "group": "SiH₃, which leaves", "length_ang": 2.365, "bond_order": 0.92, "charge": 0.29}, {"atoms": "Si2–C1", "group": "CH₃", "length_ang": 1.879, "bond_order": 0.84, "charge": -0.89, "angle_from_the_leaving_atom": 108}, {"atoms": "Si2–O3", "group": "O", "length_ang": 1.627, "bond_order": 0.88, "charge": -1.0, "hydrogen_bonds_accepted": 3, "angle_from_the_leaving_atom": 110}, {"atoms": "Si2–Si4", "group": "SiH₃", "length_ang": 2.366, "bond_order": 0.92, "charge": 0.28, "angle_from_the_leaving_atom": 106}]}, {"point": "saddle 1", "what": "Between the two ends of its descents, Si2–O6 forms.", "unstable_mode_per_cm": "63i", "that_mode_mostly_changes": ["Si2–O6"], "free_energy_at_25_C_kJ_per_mol": {"ωB97M-V": 40.1, "PBE0-D3(BJ)": 48.2, "r²SCAN-D4": 42.0, "LC-ωPBE-D3(BJ)": 49.6, "CCSD(T)": 47.1, "ωB97M-V in C-PCM": 36.8}, "energy_without_thermal_terms_by_ωB97M-V_kJ_per_mol": -36.3, "centre": "Si2", "centre's_charge": 0.9, "centre's_neighbours": [{"atoms": "Si2–Si5", "group": "SiH₃, which leaves", "length_ang": 2.355, "bond_order": 0.94, "charge": 0.34}, {"atoms": "Si2–C1", "group": "CH₃", "length_ang": 1.879, "bond_order": 0.88, "charge": -0.86, "angle_from_the_leaving_atom": 118}, {"atoms": "Si2–O3", "group": "OH", "length_ang": 1.733, "bond_order": 0.62, "charge": -0.94, "hydrogen_bonds_accepted": 0, "angle_from_the_leaving_atom": 102}, {"atoms": "Si2–Si4", "group": "SiH₃", "length_ang": 2.343, "bond_order": 0.94, "charge": 0.34, "angle_from_the_leaving_atom": 116}, {"atoms": "Si2–O6", "group": "O(O)", "length_ang": 2.406, "bond_order": 0.17, "charge": -0.53, "hydrogen_bonds_accepted": 2, "angle_from_the_leaving_atom": 81}]}, {"point": "intermediate 1", "what": "an adduct", "molecules": "Si₃CH₁₁O₃⁻ + 3 H₂O", "free_energy_at_25_C_kJ_per_mol": {"ωB97M-V": 30.1, "PBE0-D3(BJ)": 36.1, "r²SCAN-D4": 24.0, "LC-ωPBE-D3(BJ)": 48.9, "CCSD(T)": 35.6, "ωB97M-V in C-PCM": 21.3}, "energy_without_thermal_terms_by_ωB97M-V_kJ_per_mol": -52.1, "centre": "Si2", "centre's_charge": 1.08, "centre's_neighbours": [{"atoms": "Si2–Si5", "group": "SiH₃, which leaves", "length_ang": 2.392, "bond_order": 0.85, "charge": 0.25}, {"atoms": "Si2–C1", "group": "CH₃", "length_ang": 1.885, "bond_order": 0.83, "charge": -0.89, "angle_from_the_leaving_atom": 115}, {"atoms": "Si2–O3", "group": "OH", "length_ang": 1.728, "bond_order": 0.64, "charge": -0.88, "hydrogen_bonds_accepted": 1, "angle_from_the_leaving_atom": 132}, {"atoms": "Si2–Si4", "group": "SiH₃", "length_ang": 2.474, "bond_order": 0.74, "charge": 0.15, "angle_from_the_leaving_atom": 89}, {"atoms": "Si2–O6", "group": "O(O)", "length_ang": 1.849, "bond_order": 0.46, "charge": -0.56, "hydrogen_bonds_accepted": 1, "angle_from_the_leaving_atom": 82}]}, {"point": "saddle 2", "what": "Between the two ends of its descents, Si5–O6 forms, Si2–Si5 breaks, O6–O7 breaks and H14 moves from O3 to O7.", "unstable_mode_per_cm": "232i", "that_mode_mostly_changes": ["O6–O7", "Si5–O6"], "free_energy_at_25_C_kJ_per_mol": {"ωB97M-V": 37.8, "PBE0-D3(BJ)": 35.5, "r²SCAN-D4": 13.3, "LC-ωPBE-D3(BJ)": 63.4, "CCSD(T)": 37.3, "ωB97M-V in C-PCM": 28.3}, "energy_without_thermal_terms_by_ωB97M-V_kJ_per_mol": -39.3, "centre": "Si2", "centre's_charge": 1.13, "centre's_neighbours": [{"atoms": "Si2–Si5", "group": "SiH₃, which leaves", "length_ang": 2.491, "bond_order": 0.67, "charge": 0.22}, {"atoms": "Si2–C1", "group": "CH₃", "length_ang": 1.884, "bond_order": 0.81, "charge": -0.9, "angle_from_the_leaving_atom": 103}, {"atoms": "Si2–O3", "group": "OH", "length_ang": 1.746, "bond_order": 0.59, "charge": -0.9, "hydrogen_bonds_accepted": 1, "angle_from_the_leaving_atom": 151}, {"atoms": "Si2–Si4", "group": "SiH₃", "length_ang": 2.403, "bond_order": 0.83, "charge": 0.21, "angle_from_the_leaving_atom": 88}, {"atoms": "Si2–O6", "group": "O(O)", "length_ang": 1.76, "bond_order": 0.59, "charge": -0.58, "hydrogen_bonds_accepted": 0, "angle_from_the_leaving_atom": 70}], "other_changing_bonds": [{"atoms": "Si5–O6", "length_ang": 2.515, "bond_order": 0.14}, {"atoms": "O6–O7", "length_ang": 1.574, "bond_order": 0.86}]}, {"point": "the products' complex", "molecules": "Si₃CH₉O₂⁻ + 4 H₂O", "free_energy_at_25_C_kJ_per_mol": {"ωB97M-V": -529.1, "PBE0-D3(BJ)": -505.0, "r²SCAN-D4": -519.7, "LC-ωPBE-D3(BJ)": -515.6, "CCSD(T)": -536.5, "ωB97M-V in C-PCM": -535.2}, "energy_without_thermal_terms_by_ωB97M-V_kJ_per_mol": -600.8, "centre": "Si2", "centre's_charge": 1.41, "centre's_neighbours": [{"atoms": "Si2–Si5", "group": "SiH₃(O), which leaves", "length_ang": 3.112, "bond_order": 0, "charge": 1.03}, {"atoms": "Si2–C1", "group": "CH₃", "length_ang": 1.863, "bond_order": 0.81, "charge": -0.92}, {"atoms": "Si2–O3", "group": "O(Si)", "length_ang": 1.677, "bond_order": 0.67, "charge": -1.02, "hydrogen_bonds_accepted": 0}, {"atoms": "Si2–Si4", "group": "SiH₃", "length_ang": 2.362, "bond_order": 0.88, "charge": 0.25}, {"atoms": "Si2–O7", "group": "O", "length_ang": 1.609, "bond_order": 0.91, "charge": -1.02, "hydrogen_bonds_accepted": 3}]}], "barrier": {"at_25_C_kJ_per_mol": {"ωB97M-V": 40.1, "PBE0-D3(BJ)": 48.2, "r²SCAN-D4": 44.0, "LC-ωPBE-D3(BJ)": 63.4, "CCSD(T)": 47.1, "ωB97M-V in C-PCM": 37.7}, "range_over_the_methods_kJ_per_mol": 25.7, "that_range_as_percent_of_ωB97M-V's_barrier": 64, "by_ωB97M-V_it_runs": "from the separate reactants to saddle 1", "its_parts_by_ωB97M-V_kJ_per_mol": {"energy_in_a_vacuum": -101.1, "the_continuum": 64.8, "zero_point_energy": 14.6, "thermal_enthalpy": -4.8, "minus_T_times_entropy": 66.6}, "the_same_rise_by_the_structures'_B3LYP-D4_kJ_per_mol": 52.6}, "rates": [{"celsius": 25, "barrier_by_ωB97M-V_kJ_per_mol": 40.1, "log10_of_the_rate_per_second_with_1_mol_per_L_of_etchant": {"ωB97M-V": 5.8, "PBE0-D3(BJ)": 4.3, "r²SCAN-D4": 5.1, "LC-ωPBE-D3(BJ)": 1.7, "CCSD(T)": 4.5, "ωB97M-V in C-PCM": 6.2}, "log10_of_the_dilute_rate_constant_from_the_separate_reactants_by_ωB97M-V_L_per_mol_s": 5.8}, {"celsius": 80, "barrier_by_ωB97M-V_kJ_per_mol": 51.8, "log10_of_the_rate_per_second_with_1_mol_per_L_of_etchant": {"ωB97M-V": 5.2, "PBE0-D3(BJ)": 4.0, "r²SCAN-D4": 4.9, "LC-ωPBE-D3(BJ)": 1.7, "CCSD(T)": 4.2, "ωB97M-V in C-PCM": 5.7}}], "net_reaction": {"about": "That bond's reaction with the neutral reagent, between separate molecules in the continuum with no explicit water, each at 1 mol/L but for water, which is pure. The path's own products may differ from these, as by taking up water. Against eight measured equilibria, ωB97M-V's net reactions are 28 kJ/mol (109%) too favourable for the four in which HF replaces a borate's OH, and 6 (47%) off on average for the rest.", "smiles": "C[Si](O)([SiH3])[SiH3] + OO >> C[Si](O)([SiH3])O[SiH3] + O", "free_energy_at_25_C_kJ_per_mol": {"ωB97M-V": -534.9, "PBE0-D3(BJ)": -507.0, "r²SCAN-D4": -522.1, "LC-ωPBE-D3(BJ)": -523.4, "CCSD(T)": -543.3, "ωB97M-V in C-PCM": -537.0}, "energy_without_thermal_terms_by_ωB97M-V_kJ_per_mol": -551.5}, "other_saddles_or_held_points": {"about": "These are the structures' own B3LYP-D4 energies, with no thermal terms, above the reactants' complex. None is on the paths above.", "list": [{"between": ["the reactants' complex", "an intermediate with the bond whole"], "is_a_saddle": true, "energy_kJ_per_mol": 38.5, "changing_bonds_ang": ["Si–O 2.54"]}, {"between": ["the products' complex", "an intermediate with the bond whole"], "is_a_saddle": true, "energy_kJ_per_mol": 60.0, "changing_bonds_ang": ["Si–Si 2.44", "Si–O 2.65", "O–O 1.64"]}, {"between": ["the reactants' complex", "the products' complex"], "is_a_saddle": true, "energy_kJ_per_mol": 67.7, "changing_bonds_ang": ["Si–Si 2.48", "Si–O 1.83", "Si–O 2.60", "O–O 1.60"]}]}, "starts_in_the_search": 8839, "series": ["Si(SiH₃)(OH)R–SiH₃, in which what changes is the group R on the centre", "Si(SiH₃)(CH₃)(OH)–SiH₃ with each etchant"], "structures_ang": {"the separate cluster": ["C -0.356 -0.721 1.821", "Si 0.372 -0.160 0.198", "O 2.010 -0.525 0.285", "Si 0.073 2.158 -0.106", "Si -0.616 -1.307 -1.609", "H -0.205 -1.803 1.962", "H -1.439 -0.517 1.843", "H 0.114 -0.187 2.663", "H 2.569 -0.293 -0.472", "H -1.375 2.488 -0.214", "H 0.743 2.626 -1.351", "H 0.638 2.932 1.035", "H -0.496 -2.783 -1.445", "H 0.031 -0.937 -2.898", "H -2.063 -0.971 -1.712"], "the reactants' complex": ["C -0.899 1.518 1.944", "Si 0.337 0.614 0.855", "O -0.201 -0.837 0.352", "Si 0.853 2.007 -0.986", "Si 2.351 0.370 2.070", "O -2.677 -1.049 -0.314", "O -2.877 0.172 -1.062", "O 0.490 -1.668 -2.040", "O 0.661 -3.012 1.597", "O -1.546 -0.443 -3.333", "H -0.494 2.490 2.271", "H -1.839 1.702 1.399", "H -1.132 0.922 2.843", "H -1.703 -0.966 -0.012", "H 1.876 1.392 -1.882", "H -0.337 2.304 -1.834", "H 1.406 3.322 -0.546", "H 2.952 1.690 2.425", "H 3.383 -0.376 1.293", "H 2.159 -0.371 3.352", "H -2.445 -0.035 -1.936", "H 0.280 -1.350 -1.105", "H 1.367 -1.312 -2.242", "H 0.320 -2.181 1.153", "H 0.480 -2.880 2.538", "H -0.764 -0.912 -2.935", "H -2.000 -1.113 -3.865"], "saddle 1": ["C 0.634 1.380 1.260", "Si 0.601 -0.489 1.443", "O 1.233 -0.587 3.053", "Si -1.538 -1.426 1.642", "Si 2.177 -1.756 0.237", "O -0.334 -0.270 -0.763", "O -0.398 -1.448 -1.617", "O 1.200 1.341 -2.177", "O -2.543 1.060 -1.252", "O -0.968 3.111 -2.346", "H 0.433 1.840 2.241", "H -0.111 1.747 0.542", "H 1.628 1.719 0.925", "H 1.353 -1.481 3.404", "H -2.589 -0.370 1.662", "H -1.721 -2.221 2.894", "H -1.884 -2.359 0.528", "H 2.643 -1.116 -1.022", "H 3.396 -1.974 1.076", "H 1.684 -3.120 -0.108", "H -0.977 -2.048 -1.115", "H 0.658 0.703 -1.614", "H 1.919 1.632 -1.597", "H -3.026 0.558 -1.925", "H -1.716 0.512 -1.055", "H -0.131 2.595 -2.326", "H -1.622 2.467 -1.991"], "intermediate 1": ["C -0.230 2.806 0.340", "Si -0.326 0.923 0.363", "O 0.999 0.170 1.178", "Si -1.543 0.701 2.506", "Si -2.225 0.007 -0.765", "O 0.488 0.581 -1.262", "O 1.931 0.937 -1.279", "O 3.037 -1.369 -2.338", "O 0.673 -2.560 1.216", "O 0.546 -2.190 -1.567", "H -1.247 3.233 0.364", "H 0.282 3.192 -0.556", "H 0.302 3.178 1.231", "H 1.795 0.205 0.615", "H -2.957 1.208 2.535", "H -1.668 -0.710 3.006", "H -0.888 1.424 3.651", "H -3.385 0.907 -0.479", "H -2.239 -0.216 -2.244", "H -2.591 -1.309 -0.157", "H 2.339 0.146 -1.716", "H 2.204 -1.860 -2.129", "H 3.105 -1.385 -3.304", "H -0.187 -2.757 1.616", "H 0.778 -1.581 1.309", "H 0.434 -1.212 -1.509", "H 0.573 -2.469 -0.623"], "saddle 2": ["C -0.324 2.975 0.583", "Si -0.185 1.120 0.282", "O 1.281 0.638 1.098", "Si -1.553 0.069 1.955", "Si -1.999 0.671 -1.365", "O 0.511 0.832 -1.309", "O 2.080 0.849 -1.421", "O 2.156 -1.742 -2.332", "O 1.374 -2.015 1.551", "O 0.146 -2.761 -0.769", "H -1.372 3.315 0.534", "H 0.242 3.528 -0.186", "H 0.080 3.256 1.569", "H 2.024 0.710 0.462", "H -2.789 0.871 2.213", "H -2.053 -1.278 1.536", "H -0.931 -0.151 3.301", "H -2.079 1.432 -2.654", "H -2.042 -0.774 -1.770", "H -3.346 0.894 -0.736", "H 2.206 -0.077 -1.754", "H 1.432 -2.149 -1.792", "H 2.952 -2.247 -2.107", "H 0.987 -2.218 2.415", "H 1.357 -1.023 1.471", "H -0.645 -2.215 -0.903", "H 0.490 -2.511 0.126"], "the products' complex": ["C 0.520 0.613 2.794", "Si -0.306 0.443 1.132", "O -0.208 1.954 0.413", "Si -2.617 0.012 1.359", "Si -0.199 2.621 -1.087", "O 1.629 -0.490 -3.366", "O 0.361 -0.677 0.189", "O -0.786 -1.227 -2.123", "O 0.508 -3.180 1.062", "O 2.762 -0.247 -0.802", "H 0.447 -0.331 3.359", "H 0.051 1.410 3.394", "H 1.589 0.856 2.668", "H 2.133 -0.390 -2.527", "H -3.322 1.006 2.221", "H -3.300 0.040 0.032", "H -2.887 -1.332 1.949", "H -1.220 1.983 -1.957", "H 1.132 2.472 -1.724", "H -0.510 4.065 -0.953", "H -0.387 -1.010 -1.224", "H 0.735 -0.750 -3.051", "H -1.469 -0.554 -2.260", "H -0.267 -3.626 0.691", "H 0.435 -2.235 0.737", "H 3.312 -1.003 -0.551", "H 1.865 -0.422 -0.378"]}, "run_times": ["search by a learned potential (OrbMol-v2) plus a model of solvation (27 atoms): 840 s on 32 vCPUs (AMD EPYC).", "convergence of saddles, with the descents to their ends, by B3LYP-D4 in C-PCM water, in PySCF, 5 runs (27 atoms): 528 to 930 s each on 8 vCPUs (AMD EPYC, Intel Xeon).", "relaxation of the lowest candidates by B3LYP-D4 in C-PCM water, in PySCF, 3 runs (27 atoms): 301 to 636 s each on 8 vCPUs (AMD EPYC, Intel Xeon).", "vibrations by B3LYP-D4 in C-PCM water, in PySCF, 7 runs (15 to 27 atoms): 103 to 1,247 s each on 16 vCPUs (AMD EPYC, Intel Xeon).", "def2-TZVPD single points in PySCF, in four functionals in SMD water, and in ωB97M-V also in C-PCM and a vacuum, 13 runs (3 to 27 atoms): 18 to 1,214 s each on 4 vCPUs (AMD EPYC, Intel Xeon).", "search by a learned potential (OrbMol-v2) plus a model of solvation, 3 runs (12 to 16 atoms): 21 to 329 s each on 16 vCPUs (AMD EPYC).", "relaxation of the lowest candidates by B3LYP-D4 in C-PCM water, in PySCF, 5 runs (3 to 16 atoms): 17 to 203 s each on 4 vCPUs (AMD EPYC, Intel Xeon).", "vibrations by B3LYP-D4 in C-PCM water, in PySCF, 3 runs (3 to 12 atoms): 7 to 170 s each on 4 vCPUs (AMD EPYC).", "search by a learned potential (OrbMol-v2) plus a model of solvation, 2 runs (3 to 4 atoms): 10 to 60 s each on 4 vCPUs (AMD EPYC)."]}